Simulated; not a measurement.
{"formula": "CrCl2", "space_group": "Pnnm", "property": "magnetic ground state among collinear orders", "method": {"name": "r²SCAN+U (U = 1 eV on Cr)", "program": "dft", "known_error": "On oxides and halides with a U in our tests, it told rightly whether a magnet has a net moment or is an antiferromagnet in 158 of 184, missed measured ordered moments by 0.3 μB on average, and gave an order to 10 of 11 that really have none. Its competing phases and elements may have used one too. Put on one zero, their energies agreed within 0.13 meV per atom in nine of ten, but about one magnetic run in fifty ended in another state."}, "notes": ["The moments are spins alone, and a site's is that within a sphere whose radius is about 0.4 of its atom's shortest bond.", "In our tests on five chlorides and bromides, the gap in r²SCAN with a U was up to 1.5 eV too narrow."], "caution": "Some of these results are doubtful; see the notes after them.", "values": {"magnetic_order": "antiferromagnetic", "kind_of_order_is_decided_in_this_method": true, "net_moment_μB_per_formula_unit": 0.0, "site_moments_μB": {"Cr": [3.44, -3.44]}, "list_of_orders": [{"order": "spins opposed in all of the Cr–Cr pairs at 3.50 Å, half at 4.84 Å, all at 6.05 Å and all at 6.68 Å", "energy_meV_per_magnetic_atom": -1.0}, {"order": "spins opposed in all of the Cr–Cr pairs at 3.50 Å, half at 4.84 Å, all at 6.05 Å and half at 6.68 Å", "energy_meV_per_magnetic_atom": -0.8}, {"order": "the ground state's order (spins opposed in all of the Cr–Cr pairs at 3.50 Å, half at 4.84 Å, none at 6.05 Å and all at 6.68 Å)", "energy_meV_per_magnetic_atom": -0.8}, {"order": "spins opposed in all of the Cr–Cr pairs at 3.50 Å, half at 4.84 Å, half at 6.05 Å and half at 6.68 Å", "energy_meV_per_magnetic_atom": -0.8}, {"order": "parallel spins", "energy_meV_per_magnetic_atom": 0}]}, "structure": {"cell": {"a": 6.046, "b": 6.71, "c": 3.472}, "sites": [["Cr", "2a", 0, 0, 0], ["Cl", "4g", 0.2765, 0.3607, 0]], "relaxed_in": "r²SCAN+U (U = 1 eV on Cr)", "starting_structure": "a measured one from the Crystallography Open Database"}, "measured": ["The measured magnetic order is antiferromagnetic, at 4.2 K, by neutron diffraction, on a powder (Cable et al., Physical Review, 1960).", "A real order can be non-collinear, or repeat over a longer distance than any of the few arrangements that are calculated."], "ground_state": {"method": "r²SCAN+U", "program": "dft", "energy_above_hull_meV_per_atom": 0}, "notes_on_the_results": {"notes": ["By their coarse meshes of k-points, the list's energies can be several meV off.", "The lowest calculated mixture of competing phases rests on the fitted energy of Cr, with which that metal's compounds are usually off by 0.1 eV for each of its atoms, and seldom by over 0.3. Alloys and other metal-rich compounds of Cr are left out in r²SCAN+U, and one of them might lower the mixture.", "Spins are opposed in all of the Cr–Cr pairs at 3.47 Å and in half at 4.84 Å. The spins form alternating (011) layers, 3.1 Å apart.", "This is the lowest state found from 12 collinear starts. The list's distances and energies, per Cr, are from rougher runs with fewer k-points, on the structure relaxed from parallel spins. With the two compared states relaxed and with the full k-points, this state lies 2.7 meV per Cr below parallel spins. The list leaves out further states, from −0.7 up.", "In its magnetic order, a distortion strains the crystal by up to 0.6%, which is averaged out in the structure that is given.", "The electrons with a U may settle in several states, and this is the lowest that a search found in this cell."]}}